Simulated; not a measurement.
{"formula": "Pd5Te", "space_group": "C2/m", "property": "plasma frequency and Fermi velocity", "method": {"name": "r²SCAN", "program": "Our DFT code and BoltzTraP2 26.3.1", "known_error": "In our tests on 28 metals, its plasma frequencies missed the measured ones by 13% in the median and were mostly too high, most of all in the magnets Fe and FeSn, at 1.7 and 2.6 times the measured."}, "notes": ["BoltzTraP2 interpolated the bands from 826 irreducible k-points. The sums over the Fermi surface are at 300 K, without spin–orbit coupling. The plasma frequency is Drude's, unscreened. All electrons are taken to have one mean free path λ, which isn't calculated. Correlations that make electrons heavier are left out."], "values": {"plasma_frequency_eV": 3.41, "rms_fermi_velocity_1e5_m_per_s": 3.7, "resistivity_times_mean_free_path_1e-16_ohm_m2": 16.9, "lowest_plasma_frequency_eV": 2.85, "highest_plasma_frequency_eV": 3.81, "resistivity_times_mean_free_path_along_best_axis_1e-16_ohm_m2": 13.9, "resistivity_times_mean_free_path_along_worst_axis_1e-16_ohm_m2": 23.0}, "structure": {"cell": {"a": 5.703, "b": 7.963, "c": 8.637, "beta": 96.82}, "sites": [["Pd", "4g", 0, 0.1981, 0], ["Pd", "4i", 0.2578, 0, 0.5137], ["Pd", "4i", 0.3336, 0, 0.8524], ["Pd", "8j", 0.0233, 0.2393, 0.6678], ["Te", "4i", 0.2334, 0, 0.2095]], "relaxed_in": "r²SCAN", "starting_structure": "a calculated one, made by putting other elements into a structure from the Materials Project or the Crystallography Open Database and relaxing it with the learned potential PET-OMat"}, "ground_state": {"method": "r²SCAN", "program": "our DFT code", "energy_above_hull_meV_per_atom": 0, "magnetic_order": "none"}, "notes_on_the_results": {"notes": ["The plasma frequency is 3.81 eV along b, 3.50 at 7° from the normal to the bc plane and 2.85 at 7° from c, with a root mean square of 3.41. On their own k-mesh, these sums have 0.53 states per eV and atom at the Fermi level.", "The resistivity times λ is 13.9 × 10⁻¹⁶ Ω m² along b, 16.1 at 6° from the normal to the bc plane and 23.0 at 6° from c, with a harmonic mean of 16.9.", "The remaining notes are on the crystal's structure and ground state.", "An estimate puts this formula's other structure higher. It rests on a stored DFT result in VASP's r²SCAN, shifted by a fit to the scale of our DFT code's r²SCAN. Only the shift depends on a structure that a learned potential relaxed."]}, "run_times": {"this_property": ["Our DFT code, r²SCAN single point with band energies, 6 runs (12 atoms, 256 k-points): from 14 s (bands at 113 k-points) to 27 s (bands at 320 k-points) on 16 vCPUs (AMD EPYC), summing to 2.1 min.", "BoltzTraP2, band interpolation and Boltzmann transport, 3 runs (12 atoms, 8 bands): from 3 s (113 irreducible k-points) to 6 s (826 irreducible k-points) on 4 vCPUs (AMD EPYC), summing to 13 s.", "Together these used 34 vCPU-minutes."]}}